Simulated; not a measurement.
{"formula": "AgPO3", "space_group": "P2_1/c", "property": "barrier to an ion's migration", "of": {"ion": "Ag", "charge": 1, "mechanism": "vacancy", "path": "the easiest"}, "method": {"name": "HSE06 in a supercell, on paths from nudged elastic bands in the learned potential PET-MAD", "program": "The DFT code, with UPET 0.3.1 and ASE 3.30 for the paths", "known_error": "In our tests on 21 barriers of charged defects in insulators, nearly all of them vacancies, HSE06 missed the measured one by 0.16 eV on average and was too low in 17, where r²SCAN missed by 0.13 eV."}, "notes": ["The barrier is the least energy, above the lowest form of one isolated vacancy, at which the hops that were found join into an endless path. The energy to make the vacancy, its binding to other defects, and zero-point motion are left out.", "The supercell has 80 atoms and repeats every 9.5 Å, with the crystal's lattice held. The vacancy is made by removing Ag⁺, against a uniform background charge, so no polaron goes with it. The lattice is r²SCAN's, and HSE06's own could give another barrier. The potential has no notion of charge, so its own energies may be those of another charge.", "The potential's own figures and the size corrections come from structures that the learned potential PET-MAD relaxed and DFT didn't. The potential was trained on r²SCAN, and has no notion of charge.", "Each energy has its own size correction, for the strain between the defect and its periodic copies, which the potential finds in a cell of 320 atoms.", "HSE06 samples the supercell's whole zone with one special k-point.", "An element's sites are numbered in the order in which the structure lists them.", "The search follows a limited number of forms and hops, and can miss a lower path.", "Fixed settings of the search for hops, unless a run says otherwise: BFGS relaxes the defect's forms to 0.015 eV/Å or for 150 steps, whichever comes first. Each hop is first relaxed halfway along, in up to 5 of the roomiest ways past the atoms in between. Only hops that may bear on a barrier, and a few more, get a band, by one of those ways. Another way gets one only if its middle lies below that band's top, so a lower way can be missed. A band starts with 5 to 9 images between its ends, and has springs of 1 eV/Å² and the improved tangent. FIRE moves it to 0.3 eV/Å or for 25 steps, and then, with its top image climbing and looser limits for the others, to 0.04 eV/Å or for 80 steps. A band that passes a resting place is split there. A top image that hasn't settled is then moved on its own, by BFGS. A hop is given up if its ends relax to other places, if over 0.12 eV/Å is left on its top image, or if an atom jumps over 2.2 Å between images. In a larger cell BFGS relaxes each form and saddle to 0.01 eV/Å or for 110 steps, with a saddle kept from moving along its unstable mode, or along its band if none is found. It counts as lost there if its fastest atom's distance to one of its 4 nearest neighbours changes by over 0.3 Å. Any band still running 120 minutes into the search is stopped, and so is any relaxation at 180 minutes.", "Fixed settings of the denser bands in PET-MAD: up to 12 hops that still have no saddle, and may decide the easiest path or the barrier that was asked for, get such bands from two starts, and keep the lower. Those have 7 to 35 images between their ends, whatever number the run has set, and springs of 5 eV/Å². FIRE moves them whole for up to 250 steps, and only then do their top images climb, by BFGS. They are given up 220 minutes into the search, and in this potential the search's other two limits on time are 180 minutes longer than usual.", "Fixed settings of DFT's correction of a hop: it takes up to 10 quasi-Newton steps, which start from the potential's force constants and move no atom over 0.2 Å. They end once the next is predicted to change the energy by under 0.02 eV, or 0.06 after the last that is allowed, and that change is added. A saddle whose first forces reach 0.15 eV/Å (rms) is also tested by a step off it, if any step is left. HSE06 takes its own such steps after the semilocal functional's, from that one's geometry and force constants wherever it has settled the cell.", "The remaining notes are on the crystal's structure and ground state.", "r²SCAN puts Cu's and Ag's filled d levels too high, so such a compound's gap is typically 0.8 to 1.5 eV too narrow, and can close."], "structure": {"cell": {"a": 7.348, "b": 5.972, "c": 13.643, "beta": 118.53}, "sites": [["Ag", "4e", 0.0068, 0.1737, 0.1208], ["Ag", "4e", 0.2323, 0.0869, 0.4644], ["P", "4e", 0.242, 0.696, 0.2284], ["P", "4e", 0.435, 0.6065, 0.6115], ["O", "4e", 0.1166, 0.6379, 0.7525], ["O", "4e", 0.1339, 0.5512, 0.1267], ["O", "4e", 0.2449, 0.0323, 0.0443], ["O", "4e", 0.3617, 0.5461, 0.3376], ["O", "4e", 0.4341, 0.6829, 0.7246], ["O", "4e", 0.4777, 0.7, 0.0569]], "relaxed_in": "r²SCAN", "starting_structure": "a measured one from the Crystallography Open Database"}, "values": {"barrier_eV": 0.51, "path_crosses_the_crystal": "along b", "hops_calculated_in_DFT": [{"between": "Ag1 and Ag2", "length_Å": 3.57, "saddle_above_the_lowest_form_eV": 0.38}, {"between": "Ag1 and Ag1", "length_Å": 3.86, "saddle_above_the_lowest_form_eV": 0.51}], "neighbours_of_the_moving_ion": {"at_the_limiting_saddle": "2 O at 2.07 Å", "nearest_other_atom_there": "O at 3.03 Å", "nearest_O_there_had_they_not_moved": "1.61 Å", "nearest_O_when_it_is_on_its_lattice_site": "5 at 2.43 to 2.57 Å"}, "size_correction_in_the_barrier_eV": 0.0, "by_the_learned_potential_alone": {"barrier_eV": 0.51, "energies_along_the_limiting_hop_without_size_correction_eV": [0.0, 0.11, 0.35, 0.5, 0.5, 0.5, 0.32, 0.1, 0.01], "limiting_hop_bows_by_Å": 0.0}}, "ground_state": {"method": "r²SCAN", "program": "dft", "energy_above_hull_meV_per_atom": 0, "magnetic_order": "none"}, "notes_on_the_results": {"notes": ["As the potential relaxes it, without DFT, the vacancy is lowest at Ag1. It is 0.32 eV higher at Ag2.", "The path also needs 1 other kind of hop, with a lower saddle, which this calculation left to the potential.", "For comparison, r²SCAN by the DFT code puts the limiting saddle 0.49 eV above the same form of the vacancy, with the same correction for the cell's size, where HSE06 has 0.51. r²SCAN's forces were already small for the vacancy, which it left as the potential had relaxed it.", "On the vacancy as the potential had relaxed it, HSE06 found forces of 0.27 eV/Å (rms), and took 1 step, which moved atoms by up to 0.05 Å. On the saddle as r²SCAN had relaxed it, HSE06 found forces of 0.25 eV/Å (rms), and took 1 step, which moved atoms by up to 0.06 Å.", "Of 13 candidate hops, the potential has a finished band for 9. With no correction for the cell's size, it has the limiting hop's top at 0.50 eV. The lowest hops that this calculation left to the potential are one from Ag1 to Ag2, of 2.93 Å, with its top at 0.37 eV; one from Ag1 to Ag2, of 4.19 Å, at 0.65 eV; one from Ag1 to Ag2, of 3.84 Å, at 0.73 eV. Those with no finished band include one from Ag1 to Ag2, of 5.23 Å, whose roughly relaxed middle lies at 1.14 eV.", "HSE06's barrier was sought only for the easiest path. In the semilocal functional, the easiest path takes 0.49 eV, and joining hops into one network in all three directions takes 0.71 eV, by a calculation that rests partly on structures which only the potential relaxed.", "In the supercell the potential has 0.50 eV for the saddle that limits its own easiest path, and on the same structures, with no atom moved, a second potential, PET-OMat, has 0.47 eV."]}, "run_times": {"this_property": ["HSE06 single point, 9 runs: from 21 s (40 atoms, 4 k-points) to 1.8 min (79 atoms, 1 k-point, charged cell) on 16 vCPUs, summing to 10 min.", "r²SCAN single point, 6 runs: from 14 s (40 atoms, 4 k-points) to 46 s (79 atoms, 1 k-point, charged cell) on 4 vCPUs (Intel Xeon), summing to 3.6 min.", "The learned potential PET-MAD, relaxations and nudged elastic bands for a vacancy's hops, then single points of the smaller cell in PET-OMat (79 atoms, at least 9 paths, minima and saddles relaxed again with 319 atoms): 16 min on 16 vCPUs (AMD EPYC).", "The learned potential PET-MAD, finite-difference Hessian to precondition DFT's steps, 3 runs (79 atoms): 77 to 83 s each on 4 vCPUs (AMD EPYC), summing to 4.0 min.", "Together these used 7.7 vCPU-hours."]}}